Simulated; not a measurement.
{"material": "amorphous SiO₂/largely crystalline HfO₂ with an oxide layer of 75% Ta and 25% Ba", "family": "dipole layers between amorphous silica and largely crystalline hafnia", "design": {"dopant": "Ta", "codopant": "Ba", "share": 25}, "added_cations_1e14_per_cm2": {"Ba": 1.81, "Ta": 5.44}, "method": "Learned potentials made this structure. NEP89 quenched the two films, and PET-MAD relaxed them, and then, with every mass set to 25 u, melted the middle of the stack at 5000 K, held it at 3200 K for 4.5 ps, cooled it to 1400 K in 9 ps and then to 100 K, and relaxed it. r²SCAN at 500 eV (PAW, Γ point, dipole correction) then relaxed it for up to 12 steps, towards 0.12 eV/Å. Atoms tagged 0 stayed where the potentials put them, and those tagged 2 moved as one body. The undoped stacks' and crystalline oxides' values were calculated beforehand in the DFT code, with the same PAW files. A threshold shift is the vacuum step of a blank, which is the same stack with a layer of HfO₂, less this stack's.", "check_against_measurements": "This method missed its check: for six elements, differences between mean shifts were 0.32 V off, where 0.25 was allowed and predicting no change gives 0.44. That supports a large change's direction, and not its size. The other quantities are unchecked. No measured shift was compared for Ba.", "limits": "There is no silicon channel, gate metal or fixed charge, and the layer was put at the interface by hand. The potentials have no explicit long-range electrostatics. PET-MAD's energies favour large dipoles more than r²SCAN's do, so it probably exaggerates differences between layers. The slab's free faces can set its gap. The melt's height is fixed by an assumed volume for each oxide, which the added thickness mostly repeats.", "note": "This is one small glass. Its step scatters from glass to glass by 0.6 to 1.2 V, depending on the layer, so only the mean of many is a prediction. A state's shares are as the DFT code divides it among the atoms, and another division would give other shares.", "zero_of_the_shifts": "The blank only adds HfO₂ to HfO₂, which should shift nothing, yet its vacuum step lies 0.26 ± 0.05 V from that of the stack with no layer, for an unknown cause. So the zero of these shifts is unsure by about that much, and those from the blank were mostly more negative than the measured ones.", "threshold_shift_of_all_cells_V": {"mean": -0.51, "standard_error": 0.082, "cells": 127, "mean_from_the_stack_with_no_layer": -0.246}, "r2SCAN": {"vacuum_step_hafnia_less_silica_eV": -1.552, "slab_gap_eV": 3.42, "highest_filled_state_shares": {"Si": 0.04, "O": 0.93, "Hf": 0.0, "Ba": 0.03, "Ta": 0.0}, "lowest_empty_state_shares": {"Si": 0.01, "O": 0.34, "Hf": 0.04, "Ba": 0.0, "Ta": 0.6}, "threshold_shift_V": 0.133, "largest_force_left_eV_per_angstrom": 0.109, "dopants": {"Ba": {"effective_coordination_number": 6.02, "oxygen_bond_angstrom": 2.756, "share_of_its_oxygens_on_Si": 0.54, "share_of_its_oxygens_on_Hf": 0.46}, "Ta": {"effective_coordination_number": 4.91, "oxygen_bond_angstrom": 1.928, "share_of_its_oxygens_on_Si": 0.32, "share_of_its_oxygens_on_Hf": 0.61}}, "Si_O_Si_bridges": 42, "oxygens_on_one_Si": 12, "O_O_bonds": 0}, "structure_from_the_learned_potentials": {"cell_angstrom": [10.5, 10.5, 30.0], "elements": "Si O O Si Si Si Si O O Si Si O Si O O O O O O Si O O Si O O O O Si O Si O Si O O O O O O Si O O O Si O Si O Si Si O Si O Si Si O O Si O O O O O O O Si O Si O O O O O O O O O Hf Hf Hf O O O Hf O Hf O Hf O Hf Hf Hf O O O Hf O O Hf Hf O O Hf Hf O O O Hf O O Hf O O Hf O O O O O Hf Hf O O Hf O O Hf O O Hf Hf O O O O O O O O O O O Hf O O O O O O O Ba O Ba O O O Ta O Ta O Ta O Ta O O O Ta O Ta O O", "tags": "0001100000110101011101100110010111110111010011111000110111100100101010101212122222122221221121121121212111221112112121221122122221112112112111221111111111111111111111111", "positions_angstrom": [[0.76, 0.581, 5.999], [4.452, 4.374, 8.165], [8.65, 3.185, 6.888], [4.652, 4.469, 12.001], [10.114, 3.97, 10.593], [4.683, 7.5, 6.699], [5.706, 1.906, 6.092], [0.191, 9.733, 6.706], [2.17, 0.05, 5.347], [8.631, 1.666, 6.299], [5.855, 8.402, 10.005], [4.352, 7.827, 10.412], [9.533, 9.768, 7.848], [8.813, 5.947, 15.51], [4.379, 6.017, 6.086], [9.998, 2.315, 10.967], [1.183, 1.844, 6.924], [1.857, 0.146, 10.726], [9.046, 4.234, 11.945], [9.326, 2.643, 12.44], [5.341, 3.475, 5.827], [5.665, 9.864, 9.256], [6.071, 7.245, 12.554], [3.704, 10.429, 7.602], [3.813, 7.754, 8.055], [4.17, 10.168, 12.004], [0.346, 8.704, 11.672], [9.352, 4.511, 7.492], [2.787, 3.875, 6.188], [7.318, 5.986, 14.874], [4.206, 8.718, 5.708], [3.33, 2.743, 13.641], [10.224, 9.867, 9.316], [6.972, 4.381, 14.685], [2.962, 1.912, 12.317], [6.836, 1.503, 15.432], [7.197, 1.58, 5.549], [4.955, 8.004, 13.435], [3.22, 4.392, 9.265], [6.566, 8.355, 11.476], [8.646, 0.603, 7.542], [3.467, 7.039, 15.77], [1.56, 3.396, 7.136], [2.054, 3.38, 8.681], [3.126, 7.415, 9.431], [7.335, 6.708, 13.418], [0.818, 9.09, 13.175], [3.251, 0.765, 11.23], [1.809, 8.299, 9.59], [7.62, 7.162, 7.847], [9.89, 1.242, 5.306], [4.726, 0.668, 8.632], [3.989, 9.276, 13.35], [3.919, 4.034, 10.65], [8.622, 8.436, 7.844], [0.902, 9.411, 10.306], [6.84, 7.261, 9.29], [4.035, 1.326, 9.919], [5.334, 5.913, 11.971], [9.582, 4.357, 9.088], [0.354, 4.46, 6.857], [0.291, 8.051, 14.297], [4.675, 0.869, 5.372], [4.265, 4.461, 6.541], [10.287, 2.647, 13.746], [3.661, 10.243, 5.977], [2.662, 5.894, 9.391], [8.454, 5.859, 7.263], [7.13, 9.518, 15.289], [5.608, 1.663, 7.709], [7.935, 1.942, 12.901], [6.298, 7.531, 6.96], [2.39, 5.351, 20.718], [6.521, 1.639, 24.692], [4.904, 8.677, 20.992], [5.082, 1.638, 23.166], [5.419, 0.17, 16.129], [10.338, 5.133, 23.162], [6.195, 10.386, 22.879], [8.965, 5.132, 24.63], [3.669, 6.893, 22.686], [10.333, 1.637, 23.163], [0.929, 4.688, 11.067], [5.08, 8.639, 23.172], [3.667, 10.391, 22.684], [7.668, 10.386, 24.264], [8.927, 3.377, 22.678], [3.67, 6.799, 20.357], [7.671, 6.885, 24.264], [7.671, 3.382, 24.262], [1.025, 1.84, 17.033], [7.612, 5.27, 20.766], [3.709, 8.643, 24.644], [8.877, 3.564, 20.543], [10.378, 7.128, 18.967], [8.921, 6.887, 22.679], [3.411, 10.263, 20.658], [6.077, 9.02, 19.26], [1.269, 8.638, 24.691], [10.114, 5.105, 21.035], [2.418, 6.887, 24.268], [5.642, 1.687, 19.148], [6.204, 3.386, 22.871], [6.911, 0.364, 20.255], [7.035, 0.078, 17.779], [3.328, 3.66, 20.671], [0.954, 3.385, 22.871], [6.526, 5.133, 24.692], [8.77, 10.321, 20.579], [9.876, 10.488, 18.816], [9.158, 8.438, 16.924], [2.42, 3.385, 24.265], [4.652, 3.505, 19.169], [2.407, 8.432, 20.469], [0.947, 6.887, 22.878], [1.762, 8.747, 17.622], [0.945, 10.388, 22.878], [8.986, 6.748, 20.457], [2.416, 10.388, 24.268], [8.961, 8.637, 24.634], [2.0, 2.827, 19.427], [1.784, 8.118, 15.803], [3.711, 1.638, 24.64], [3.676, 3.384, 22.682], [6.227, 4.937, 19.265], [6.196, 6.888, 22.88], [1.274, 5.135, 24.691], [10.332, 8.638, 23.164], [5.087, 5.135, 23.167], [5.7, 7.006, 19.127], [7.167, 3.063, 19.463], [10.103, 8.693, 21.056], [8.917, 10.388, 22.677], [4.937, 5.166, 20.983], [4.82, 1.647, 17.29], [6.521, 8.636, 24.694], [4.466, 1.648, 20.975], [4.212, 10.126, 14.688], [1.268, 1.641, 24.692], [3.406, 6.449, 18.393], [0.851, 8.917, 19.29], [9.807, 1.648, 20.96], [3.714, 5.136, 24.636], [8.961, 1.632, 24.637], [4.549, 10.392, 19.096], [2.16, 2.601, 14.748], [2.443, 8.723, 13.373], [6.329, 6.816, 15.793], [0.532, 5.371, 13.412], [5.277, 8.784, 17.289], [3.148, 3.744, 17.013], [7.898, 8.475, 19.934], [0.464, 0.154, 13.362], [1.628, 10.2, 15.524], [6.575, 2.702, 14.003], [5.748, 3.347, 12.353], [0.564, 1.752, 18.816], [9.837, 3.146, 18.828], [8.322, 10.083, 16.48], [3.491, 4.328, 13.204], [0.726, 1.213, 14.994], [5.482, 5.086, 17.359], [1.665, 0.317, 19.842], [8.317, 5.792, 18.407], [9.54, 6.614, 17.186], [4.678, 2.318, 14.438], [4.833, 6.884, 17.085], [9.506, 0.81, 15.75], [0.76, 6.364, 16.463]]}, "structure_after_r2SCAN": {"cell_angstrom": [10.5, 10.5, 30.0], "elements": "Si O O Si Si Si Si O O Si Si O Si O O O O O O Si O O Si O O O O Si O Si O Si O O O O O O Si O O O Si O Si O Si Si O Si O Si Si O O Si O O O O O O O Si O Si O O O O O O O O O Hf Hf Hf O O O Hf O Hf O Hf O Hf Hf Hf O O O Hf O O Hf Hf O O Hf Hf O O O Hf O O Hf O O Hf O O O O O Hf Hf O O Hf O O Hf O O Hf Hf O O O O O O O O O O O Hf O O O O O O O Ba O Ba O O O Ta O Ta O Ta O Ta O O O Ta O Ta O O", "tags": "0001100000110101011101100110010111110111010011111000110111100100101010101212122222122221221121121121212111221112112121221122122221112112112111221111111111111111111111111", "positions_angstrom": [[0.76, 0.581, 5.999], [4.452, 4.374, 8.165], [8.65, 3.185, 6.888], [4.673, 4.505, 11.999], [10.016, 4.176, 10.648], [4.683, 7.5, 6.699], [5.706, 1.906, 6.092], [0.191, 9.733, 6.706], [2.17, 0.05, 5.347], [8.631, 1.666, 6.299], [5.842, 8.426, 9.993], [4.341, 7.846, 10.396], [9.533, 9.768, 7.848], [8.4, 6.237, 15.707], [4.379, 6.017, 6.086], [10.11, 2.553, 11.129], [1.183, 1.844, 6.924], [1.832, 0.218, 10.706], [8.804, 4.347, 11.892], [9.324, 2.875, 12.541], [5.341, 3.475, 5.827], [5.664, 9.879, 9.242], [5.912, 7.355, 12.547], [3.704, 10.429, 7.602], [3.813, 7.754, 8.055], [4.106, 10.244, 12.033], [0.182, 8.952, 11.716], [9.352, 4.511, 7.492], [2.787, 3.875, 6.188], [6.954, 6.255, 14.989], [4.206, 8.718, 5.708], [3.329, 2.776, 13.654], [10.228, 9.896, 9.298], [6.635, 4.649, 14.717], [2.917, 1.999, 12.306], [6.811, 1.867, 15.627], [7.197, 1.58, 5.549], [4.691, 8.034, 13.344], [3.226, 4.403, 9.256], [6.505, 8.427, 11.485], [8.646, 0.603, 7.542], [3.104, 7.392, 15.827], [1.56, 3.396, 7.136], [2.054, 3.38, 8.681], [3.105, 7.428, 9.435], [7.164, 6.915, 13.505], [0.64, 9.484, 13.192], [3.222, 0.837, 11.229], [1.785, 8.295, 9.709], [7.62, 7.162, 7.847], [9.89, 1.242, 5.306], [4.726, 0.668, 8.632], [3.805, 9.371, 13.377], [3.894, 4.07, 10.666], [8.622, 8.436, 7.844], [0.879, 9.473, 10.329], [6.847, 7.287, 9.3], [4.035, 1.35, 9.913], [5.336, 5.957, 11.942], [9.582, 4.357, 9.088], [0.354, 4.46, 6.857], [-0.009, 8.557, 14.352], [4.675, 0.869, 5.372], [4.265, 4.461, 6.541], [10.235, 3.092, 13.867], [3.661, 10.243, 5.977], [2.646, 5.899, 9.375], [8.454, 5.859, 7.263], [6.764, 9.931, 15.286], [5.608, 1.663, 7.709], [7.989, 2.11, 13.087], [6.298, 7.531, 6.96], [1.976, 5.85, 20.741], [6.067, 2.17, 24.733], [4.48, 9.213, 21.025], [4.629, 2.169, 23.207], [5.097, 0.631, 16.065], [9.884, 5.664, 23.203], [5.741, 10.918, 22.92], [8.512, 5.663, 24.671], [3.215, 7.424, 22.728], [9.879, 2.168, 23.204], [0.634, 5.153, 11.155], [4.626, 9.17, 23.213], [3.213, 10.922, 22.725], [7.214, 10.917, 24.305], [8.473, 3.909, 22.72], [3.231, 7.31, 20.38], [7.217, 7.417, 24.305], [7.218, 3.914, 24.303], [0.692, 2.316, 17.028], [7.183, 5.762, 20.865], [3.256, 9.174, 24.685], [8.481, 4.078, 20.57], [9.958, 7.631, 19.046], [8.467, 7.419, 22.721], [3.021, 10.79, 20.683], [5.667, 9.535, 19.269], [0.815, 9.169, 24.732], [9.688, 5.626, 21.073], [1.964, 7.419, 24.31], [5.257, 2.191, 19.121], [5.75, 3.917, 22.912], [6.49, 0.88, 20.277], [6.63, 0.525, 17.807], [2.927, 4.164, 20.696], [0.501, 3.916, 22.912], [6.073, 5.665, 24.733], [8.343, 10.85, 20.618], [9.465, 11.021, 18.852], [8.664, 8.878, 16.973], [1.966, 3.916, 24.306], [4.246, 3.991, 19.189], [1.996, 8.953, 20.481], [0.493, 7.418, 22.919], [1.283, 9.207, 17.663], [0.491, 10.92, 22.919], [8.527, 7.26, 20.515], [1.962, 10.92, 24.309], [8.508, 9.169, 24.676], [1.609, 3.333, 19.436], [1.444, 8.498, 15.885], [3.257, 2.169, 24.681], [3.222, 3.915, 22.724], [5.82, 5.435, 19.348], [5.742, 7.42, 22.922], [0.82, 5.666, 24.732], [9.878, 9.169, 23.205], [4.633, 5.666, 23.208], [5.301, 7.51, 19.173], [6.778, 3.574, 19.493], [9.676, 9.234, 21.102], [8.464, 10.919, 22.718], [4.503, 5.672, 21.028], [4.498, 2.14, 17.235], [6.068, 9.168, 24.735], [4.056, 2.162, 21.012], [4.006, 10.176, 14.733], [0.815, 2.172, 24.734], [3.016, 6.929, 18.424], [0.424, 9.435, 19.349], [9.386, 2.174, 21.016], [3.261, 5.668, 24.677], [8.507, 2.164, 24.678], [4.135, 10.917, 19.099], [2.218, 2.708, 14.81], [2.214, 8.974, 13.36], [5.905, 7.167, 15.75], [-0.309, 6.107, 13.277], [4.898, 9.248, 17.301], [2.767, 4.26, 17.016], [7.469, 8.997, 20.002], [0.363, 0.569, 13.333], [1.485, 10.556, 15.544], [6.555, 2.904, 14.043], [5.801, 3.397, 12.324], [0.188, 2.249, 18.813], [9.455, 3.635, 18.848], [7.935, 10.598, 16.46], [3.613, 4.339, 13.262], [0.579, 1.56, 15.039], [5.129, 5.554, 17.434], [1.266, 0.83, 19.862], [7.881, 6.309, 18.543], [9.134, 7.106, 17.303], [4.716, 2.186, 14.352], [4.488, 7.345, 17.124], [9.355, 1.031, 15.698], [0.33, 6.839, 16.517]]}, "run_times": ["melt and quench of 2 cells with the learned potential PET-MAD, 64 runs (169 atoms): 2,035 to 5,130 s each on 4 vCPUs (AMD EPYC, Intel Xeon).", "r²SCAN relaxation, 128 runs (169 atoms): 124 to 1,449 s each on 16 vCPUs (AMD EPYC, Intel Xeon).", "HSE06 single point, 4 runs (169 atoms): 440 to 736 s each on 16 vCPUs (AMD EPYC, Intel Xeon)."]}